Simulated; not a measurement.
{"formula": "Sr4AuSb2", "space_group": "R-3m", "property": "Mössbauer parameters", "of": {"nucleus": "121Sb"}, "method": {"name": "r²SCAN+rVV10", "program": "dft", "known_error": "In our tests its isomer shifts missed 16 measured ones by 0.5 mm/s on average, and its quadrupole couplings missed 83 measured ones of various elements, three of them Sb's, by 10% in the median."}, "notes": ["The parameters are for atoms at rest. Velocities are for the γ ray of 37.13 keV. The coupling is eQVzz, for the ground level's tabulated quadrupole moment Q of −543 mb (Stone, IAEA, INDC(NDS)-0833, 2021).", "The isomer shift is against InSb, from the density at the nucleus by a straight line that is fitted to the measured shifts of 16 sites. In our tests that line put InSb itself at +0.47 mm/s, and not at zero. How well it ranks similar crystals hasn't been tested.", "Spin–orbit coupling is left out, which can move the gradients at and beside Au and Sb. In our tests it moved some heavy elements' by next to nothing, and Bi's in Bi₂Se₃ by over half."], "structure": {"cell": {"a": 5.517, "c": 27.21}, "sites": [["Sr", "6c", 0, 0, 0.1221], ["Sr", "6c", 0, 0, 0.3716], ["Au", "3a", 0, 0, 0], ["Sb", "6c", 0, 0, 0.246]], "relaxed_in": "r²SCAN+rVV10", "starting_structure": "a calculated one from the Alexandria database"}, "values": {"sites": {"Sb": {"isomer_shift_mm_per_s": 1.27, "quadrupole_coupling_mm_per_s": -0.13, "Vzz_1e21_V_per_m2": 0.3, "asymmetry": 0, "Vzz_axis": "along c (towards a neighbouring Sr)"}}}, "ground_state": {"method": "r²SCAN+rVV10", "program": "dft", "energy_above_hull_meV_per_atom": 78, "magnetic_order": "none"}, "notes_on_the_results": {"notes": ["By Löwdin's projections, Sb's valence shell holds 1.46 s and 3.97 p electrons, of which the p orbital along the axis of Vzz holds 1.32 electrons, and the two across it 1.32 each on average. These counts move charge from anions to cations, so they compare only between sites with like neighbours, and to about 0.03 electron. In our tests an imbalance of under 0.2 electron followed the gradient poorly. In a few test crystals an s electron was worth about −19 mm/s of shift, and a p electron +1.", "The remaining notes are on the crystal's structure and ground state.", "Spin–orbit coupling takes the ground state's density of states at the Fermi level from 0.40 to 0.54 per eV per atom."]}, "run_times": {"this_property": ["r²SCAN+rVV10 single point with electric field gradients, 2 runs (7 atoms): 11 s (864 k-points) and 18 s (1,728 k-points) on 16 vCPUs (AMD EPYC).", "r²SCAN+rVV10 single point (7 atoms, 392 k-points): 24 s on 4 vCPUs (AMD EPYC).", "Together these used 9.3 vCPU-minutes."]}}